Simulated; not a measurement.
{"formula": "TbNi4P2", "space_group": "P4_2/mnm", "property": "optical response and colour of a metal", "method": {"name": "r²SCAN", "program": "our DFT code", "known_error": "In our tests on 21 metals, its reflectance near 633 nm missed the measured one by 4 percentage points in the median, but by 19 to 28 in copper, TiN and AuAl₂, and in an earlier test by 38 in VN."}, "notes": ["The spectrum is that of independent particles, without local fields or spin–orbit coupling. The free electrons' damping isn't calculated, but taken as 0.1 eV. The transitions between bands are smeared by 0.1 eV, and their lifetimes, which would smooth peaks and dips, are left out.", "A reflectance is a flat surface's at normal incidence, and the colour is that of its mirror reflection in daylight. They and ε are means over polarisations. The film is free-standing and has that mean ε, and the sunlight is AM1.5G. The sphere is far smaller than the wavelength, and a value for a range is a mean over photon energy.", "The lowest plasmon is taken as the first energy at which ε₁ rises through zero with an ε₂ under 2, or under 5 if that zero is sharp. The strongest peak of energy loss can lie far higher. Over 8 eV ε₁ often grazes zero, so the plasmon can be many eV wide, and another zero could have counted. Its energy hasn't been tested against measurement."], "structure": {"cell": {"a": 7.072, "c": 3.571}, "sites": [["Tb", "2a", 0, 0, 0], ["Ni", "8i", 0.163, 0.5843, 0], ["P", "4f", 0.2792, 0.2792, 0]], "relaxed_in": "r²SCAN", "starting_structure": "a calculated one from the Materials Project"}, "values": {"unscreened_plasma_energy_of_free_electrons_eV": 2.82, "least_unscreened_plasma_energy_over_polarisations_eV": 2.6, "polarisation_of_plasmon_and_onset": "along c", "lowest_plasmon_eV": 18.52, "interband_onset_eV": null, "reflectance_percent": {"450 nm": 39, "550 nm": 48, "633 nm": 53, "650 nm": 54}, "permittivity_at_633_nm": {"ε1": -2.8, "ε2": 14}, "interband_ε2": {"0.5 eV": 106, "0.75 eV": 51, "1 eV": 29, "1.25 eV": 25, "1.5 eV": 20, "2 eV": 13, "3 eV": 9.7, "5 eV": 8.1}, "plasmonic_quality_−ε1/ε2_at_633_nm": 0.21, "colour_CIELAB": {"L*": 75, "a*": 3, "b*": 8, "C*": 9}, "sunlight_absorbed_by_an_opaque_piece_percent": 43, "daylight_through_a_10_nm_film_percent": 36, "width_of_hyperbolic_range_eV": 0.0, "absorption_of_a_small_sphere_in_water_um2_per_um3": {"400 to 700 nm": 21, "700 to 1350 nm": 6.4}, "mean_interband_ε2_from_800_to_2500_nm": 39}, "ground_state": {"method": "r²SCAN", "program": "our DFT code", "energy_above_hull_meV_per_atom": 12, "magnetic_order_without_4f_moments": "none"}, "notes_on_the_results": {"notes": ["Our DFT code found the electrons' ground state again for the spectrum, with its own PAW datasets, at the structure that an earlier build had relaxed. The spectrum's ε₁ includes, at each photon energy, the part from the empty bands above those that are summed, and from the atoms' cores where their datasets allow that.", "The free electrons' plasma energy is 2.82 eV (2.6 across c and 3.2 along c). The plasmon is given for light polarised along c, where the crystal conducts best. That polarisation's ε₁ first rises through zero at 2.47 eV, but with an ε₂ of 8.4 that is too damped to count as a plasmon. The lowest zero that is sharp, or has little loss, is the plasmon at 18.52 eV.", "Up to 8 eV, the mean ε₂ of the transitions between bands has a local peak of 9.1 at 5.5 eV. For light polarised along c, the ε₂ of the transitions between bands is already over 1 at 0.3 eV, the lowest energy that is looked at, so no onset is given. A clear window, in which it stays under 1 just above the plasmon, is looked for only where the plasmon lies under 5 eV.", "At 633 nm, by axis, ε is −0.86 + 14i across c and −6.8 + 13i along c. Depending on the polarisation, it reflects 49% across c and 60% along c, a contrast of 10 points by the unrounded values.", "Between 0.5 and 5 eV, a small sphere of it in water absorbs with its most prominent peak at 3.92 eV, where its cross-section for each volume is 42 μm² per μm³ and ε is 0.67 + 7.4i for the polarisation that absorbs most. The sphere's plasmon needs ε₁ near −3.5 and a small ε₂.", "From 7.53 eV to 8 eV, the highest that is looked at, ε₁ is negative for one polarisation and positive for another, and that is the widest of several such stretches. But to count as hyperbolic it has to be larger in size than ε₂ in both, and no such range is 0.05 eV wide. Within that stretch it comes nearest at 7.68 eV, where ε is 0.64 + 7.3i across c and −0.31 + 6.3i along c.", "The 4f electrons of Tb are held in the core, so their absorption is missing.", "The remaining notes are on the crystal's structure and ground state.", "Tb is calculated as trivalent, with its 4f electrons held in the core, so their moment and levels are left out. For the structure and ground state, its PAW file is pslibrary's, regenerated with an added f projector that was set by agreement with VASP."]}, "run_times": {"this_property": ["Our DFT code, r²SCAN single point with independent-particle optics (14 atoms, 350 k-points, 110 empty bands, k·p interpolation between 175 of the k-points): 53 s on 16 vCPUs (Intel Xeon)."]}}